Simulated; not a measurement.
{"formula": "K3Th2NpN6", "space_group": "C2/m", "property": "Bader charges", "method": {"name": "r²SCAN, with Bader's analysis of the density", "program": "our DFT code", "known_error": "In our tests on over 100 crystals, our DFT code's and VASP's mean charges of an element differed by 0.01 e in the median, and by about 0.3 e at most, in perchlorates, where our DFT code's match a calculation with all the electrons."}, "notes": ["A Bader charge is not an oxidation state: in a salt it's usually smaller, and in an alloy it also counts how the atoms share the space.", "Our own script averages the atoms' charges, and gives any maximum of the density on a bond between two like atoms of a non-metal or metalloid to those atoms.", "The values leave out spin–orbit coupling.", "The remaining notes are on the crystal's structure and ground state.", "With spin–orbit coupling a gap in r²SCAN is usually too narrow, so it needn't be nearer the real one than the gap without."], "structure": {"cell": {"a": 6.278, "b": 10.882, "c": 6.748, "beta": 107.99}, "sites": [["K", "2a", 0, 0, 0], ["K", "4g", 0, 0.3393, 0], ["Th", "4h", 0, 0.1668, 0.5], ["Np", "2d", 0, 0.5, 0.5], ["N", "4i", 0.255, 0, 0.6641], ["N", "8j", 0.2041, 0.3505, 0.6652]], "relaxed_in": "r²SCAN", "starting_structure": "a calculated one from the Alexandria database"}, "values": {"mean_charges_e": {"K": 0.77, "Th": 2.38, "Np": 2.38, "N": -1.57}, "mean_basin_volumes_Å3": {"K": 20.4, "Th": 20.1, "Np": 14.9, "N": 17.2}}, "ground_state": {"method": "r²SCAN", "program": "our DFT code", "energy_above_hull_meV_per_atom": 38, "magnetic_order": "none"}, "notes_on_the_results": {"notes": ["The remaining notes are on the crystal's structure and ground state.", "At its size, the gap in r²SCAN is typically 20 to 40% too narrow, by our tests, and can be under half the real one."]}, "run_times": {"this_property": ["Our DFT code, r²SCAN single point with Bader charges (12 atoms, 180 k-points): 40 s on 4 vCPUs (Intel Xeon)."]}}